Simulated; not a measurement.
{"formula": "Ag3MnF6", "space_group": "P2_1/c", "property": "Bader charges", "method": {"name": "r²SCAN+U (U = 1.7 eV on Mn), with Bader's analysis of the density", "program": "our DFT code", "known_error": "In our tests on over 100 crystals, our DFT code's and VASP's mean charges of an element differed by 0.01 e in the median, and by about 0.3 e at most, in perchlorates, where our DFT code's match a calculation with all the electrons."}, "notes": ["A Bader charge is not an oxidation state: in a salt it's usually smaller, and in an alloy it also counts how the atoms share the space.", "Our own script averages the atoms' charges, and gives any maximum of the density on a bond between two like atoms of a non-metal or metalloid to those atoms.", "The remaining notes are on the crystal's structure and ground state.", "In our tests on five chlorides and bromides, the gap in r²SCAN with a U was up to 1.5 eV too narrow. We have tested no fluoride, whose gap may be several eV too narrow.", "r²SCAN+U can choose the wrong magnetic order, or give one to a crystal that really has none."], "caution": "The crystal's structure or ground state is in some doubt; see the notes after the results.", "structure": {"cell": {"a": 5.83, "b": 6.022, "c": 9.174, "beta": 120.79}, "sites": [["Ag", "2a", 0, 0, 0], ["Ag", "4e", 0.1971, 0.0793, 0.7411], ["Mn", "2d", 0.5, 0, 0.5], ["F", "4e", 0.1453, 0.1705, 0.4401], ["F", "4e", 0.3093, 0.7342, 0.4412], ["F", "4e", 0.4145, 0.0421, 0.2748]], "relaxed_in": "r²SCAN+U (U = 1.7 eV on Mn)", "starting_structure": "a calculated one from the Alexandria database"}, "values": {"mean_charges_e": {"Ag": 0.8, "Mn": 2.02, "F": -0.74}, "mean_basin_volumes_Å3": {"Ag": 18.0, "Mn": 7.5, "F": 12.8}}, "ground_state": {"method": "r²SCAN+U", "program": "our DFT code", "energy_above_hull_meV_per_atom": 8, "magnetic_order": "ferromagnetic", "kind_of_order_is_decided_in_this_method": false}, "notes_on_the_results": {"notes": ["The remaining notes are on the crystal's structure and ground state.", "The magnetic order is undecided, since the lowest states are too close to rank with confidence.", "The gap depends on the order: in r²SCAN+U and on the same k-points, another state, with opposed spins and no net moment, has a gap that is 0.23 eV wider."]}, "run_times": {"this_property": ["Our DFT code, r²SCAN+U single point with Bader charges (20 atoms, 144 k-points, spin-polarised): 48 s on 16 vCPUs (AMD EPYC)."]}}